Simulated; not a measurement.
{"formula": "GeSe", "space_group": "Pnma", "property": "the gap's shift by zero-point motion and by warming, and its slope", "method": {"name": "the gap with temperature, starting from the crystal as relaxed in r²SCAN+rVV10", "program": "VASP 6.6.1; our DFT code; the learned potential PET-OMAD", "settings": {"functional": "r2SCAN"}, "run_in": "r²SCAN", "in_general": "Second-order perturbation theory (Allen, Heine and Cardona, non-adiabatic) shifts the ground state's band edges by PBEsol's or r²SCAN's harmonic phonons, corrected for long polar waves. Thermal expansion comes from a learned potential, which relaxes the crystal itself, and its effect from the ground state's method. Anharmonicity, spin–orbit coupling and excitons are omitted. PBE's zero-point shifts mostly lie within 25% of measured ones (Miglio and others, 2020), and slopes are usually too gentle. A run that names no functional takes r²SCAN where the tool allows that for the crystal, and otherwise PBEsol. In our tests on 15 crystals, r²SCAN's zero-point shifts were 40% over measured ones at the median. PBEsol's shifts are ABINIT's or Quantum ESPRESSO 7.5's, with our own pseudopotentials. r²SCAN's are VASP's, from displaced supercells. Our scripts join the sums and work out α, the expansion, supercells' force constants and, outside ABINIT, the longest waves."}, "structure": {"cell": {"a": 10.957, "b": 3.798, "c": 4.547}, "sites": [["Ge", "4c", 0.1242, 0.25, 0.1164], ["Se", "4c", 0.3518, 0.25, 0.9896]], "relaxed_in": "r²SCAN+rVV10", "starting_structure": "a measured one from the Crystallography Open Database"}, "values": {"zero-point_shift_of_the_gap_with_r²SCAN's_phonons_in_meV": null, "shift_of_the_gap_at_300_K_from_the_static_crystal's_with_r²SCAN's_phonons_in_meV": null, "change_of_the_gap_with_temperature_near_300_K_with_r²SCAN's_phonons_in_meV/K": null, "change_of_the_gap_with_temperature_near_300_K_at_a_fixed_lattice_with_r²SCAN's_phonons_in_meV/K": -0.189, "zero-point_shift_of_the_gap_at_a_fixed_lattice_with_r²SCAN's_phonons_in_meV": -44, "shift_of_the_gap_at_300_K_at_a_fixed_lattice_with_r²SCAN's_phonons_in_meV": -81, "band_gap_at_300_K_with_r²SCAN's_phonons_in_eV": null, "Fröhlich_coupling_α_of_the_more_strongly_coupled_carrier_with_r²SCAN's_phonons": 0.7}, "notes_on_the_results": {"notes": ["The gap with temperature, by the non-adiabatic theory of Allen, Heine and Cardona in VASP, with r²SCAN's electrons and harmonic phonons in the ground state's own cell. Between the ground state's band edges this calculation has a gap of 1.06 eV.", "At a fixed lattice, zero-point motion moves the valence edge (at Γ) by +23 meV and the conduction edge (at Γ) by −22, and so the gap by −44. At 300 K these are +36, −45 and −81 meV.", "For comparison, the long-range field of polar phonons alone would bind a hole by 17 meV (α = 0.67, with ⟨√m⟩² = 1.3 electron masses), and an electron by 10 meV (α = 0.4, with ⟨√m⟩² = 0.44 electron masses). That is Fröhlich's αħω, with ε∞ = 12.7, ε₀ = 19.0 and a mean polar phonon of 26 meV. The Born charges and ε∞ are by perturbation theory in our DFT code, with r²SCAN.", "The phonons' mean energy is 17 meV. The atoms' root mean square displacements along one axis at 0 and 300 K are, in pm: Ge 4.9 and 12.8; Se 4.6 and 11.9.", "The thermal expansion is by the quasi-harmonic approximation to first order, in the learned potential PET-OMAD, on a structure that the potential relaxed and DFT didn't. Put on the ground state's own cell, it changes the volume by +0.29% at 0 K and +1.61% at 300 K, by which temperature it has changed a by +0.80%, b by +0.17% and c by +0.62%. In r²SCAN+rVV10 that moves the gap by +11 and +33 meV, with a slope of +0.112 meV/K near 300 K. That expansion may be far off, as the learned potential that gives it has no dispersion, which layers, chains and molecules need.", "At a fixed lattice, the gap changes by −0.189 meV/K near 300 K. With the expansion's +11 and +33 meV, its shifts at 0 and 300 K would be −33 and −48 meV, with a slope of −0.077 meV/K, but those totals count as no value.", "The phonons were calculated in one supercell, of 72 atoms and with one wave vector for its electrons, and interpolated to a mesh of 8×22×18, with a correction for longer polar waves. Halving that mesh moves the shifts at 0 and 300 K by 6 and 4 meV, and the slope by 0.00 meV/K."]}, "run_times": {"this_calculation": ["Our DFT code, r²SCAN single point (8 atoms, 120 k-points): 12 s on 4 vCPUs (Intel Xeon).", "Our DFT code, r²SCAN DFPT permittivity and Born charges with their ground state (8 atoms, 120 k-points, 288-point k-mesh for the field's response in a reduced basis): 3.1 min on 16 vCPUs (AMD EPYC).", "The learned potential PET-OMAD, relaxation, and quasi-harmonic phonons in supercells (8-atom unit cell): 74 s on 4 vCPUs (AMD EPYC).", "Our DFT code, r²SCAN+rVV10 single point, 4 runs (8 atoms, 210 k-points): 11 to 19 s each on 4 vCPUs, summing to 59 s.", "Our DFT code, r²SCAN+rVV10 single point with band energies, 9 runs (8 atoms): from 8 s (60 k-points, bands at 20 k-points) to 32 s (60 k-points, bands at 48 k-points) on 4 vCPUs, summing to 3.0 min."]}}